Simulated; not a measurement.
{"formula": "RbY(TeO3)2", "space_group": "Pnma", "property": "relaxed structure and ground state", "method": {"name": "revPBE", "program": "dft", "in_general": "The crystal is relaxed with density functional theory in a plane-wave PAW code, using revPBE, a GGA functional, with spin. DFT starts from a learned potential's guess (PET-MAD or PET-OMat) where that lies near the starting structure, and from the starting structure too where the guess goes far. A few collinear magnetic orders are tried wherever a moment survives, and the relaxation keeps the starting symmetry unless such an order lowers it. All this is at 0 K, for perfectly ordered crystals, without zero-point energy, spin–orbit coupling, a Hubbard U or long-range dispersion forces."}, "values": {"volume_Å3_per_atom": 20.92, "density_g_per_cm3": 4.17, "formation_energy_eV_per_atom": -1.763, "band_gap_eV": 3.53, "least_direct_gap_eV": 3.53, "magnetic_order": "none"}, "structure": {"cell": {"a": 14.517, "b": 6.122, "c": 9.414}, "sites": [["Rb", "4c", 0.121, 0.25, -0.0094], ["Y", "4c", 0.3936, 0.25, 0.8059], ["Te", "4c", 0.1997, 0.25, 0.5147], ["Te", "4c", 0.4374, 0.25, 0.2092], ["O", "4c", 0.3219, 0.25, 0.5865], ["O", "4c", 0.4697, 0.25, 0.0162], ["O", "8d", -0.0083, 0.5139, 0.7799], ["O", "8d", 0.2083, 0.0097, 0.389]], "relaxed_in": "revPBE", "starting_structure": "a measured one from the Crystallography Open Database", "before_relaxation": {"space_group": "Pnma", "cell": {"a": 13.728, "b": 6.041, "c": 8.632}, "sites": [["Rb", "4c", 0.1349, 0.25, 0.0065], ["Y", "4c", 0.4079, 0.25, 0.7876], ["Te", "4c", 0.1952, 0.25, 0.5048], ["Te", "4c", 0.4224, 0.25, 0.2177], ["O", "4c", 0.3275, 0.25, 0.5574], ["O", "4c", 0.4779, 0.25, 0.0215], ["O", "8d", 0.0092, 0.5141, 0.8013], ["O", "8d", 0.1981, 0.0138, 0.3682]]}}, "measured": ["Measured at 298 K: a = 13.728 Å, b = 6.041 Å and c = 8.632 Å (Kim et al., Inorganic Chemistry, 2014; COD 4341955). The relaxed volume is 16.9% larger. In the measured cell, the relaxed fractional coordinates put the farthest atom 0.30 Å from its measured place."], "notes_on_the_results": {"notes": ["Relaxed RbY(TeO₃)₂: space group Pnma, 40 atoms in the primitive cell, 20.92 Å³ per atom, 4.17 g/cm³", "Neighbours: Rb has 8 O at 3.07 to 3.30 Å. Y has 6 O (1 at 2.27, 2 at 2.30 and 3 at 2.31 Å) [YO₆ octahedron]. Te1 and Te2 have 3 O at 1.88 to 1.90 Å [TeO₃ trigonal pyramid]. O1 and O3 have 1 Te at 1.89 to 1.90 Å, 1 Y at 2.30 to 2.31 Å and 2 Rb at 3.07 to 3.30 Å. O2 has 1 Te at 1.88 Å and 1 Y at 2.27 Å. O4 has 1 Te at 1.89 Å, 1 Y at 2.31 Å and 1 Rb at 3.10 Å.", "Formation energy: −1.763 eV per atom, from bcc Rb (space group Im-3m), hcp Y (space group P6_3/mmc), trigonal Te (space group P3_121) and O₂ molecules.", "Magnetism: no moments survive from a start with parallel spins.", "Band gap (revPBE): 3.53 eV, direct, at Γ."]}, "run_times": {"this_calculation": ["The learned potential PET-MAD, first guess at the structure, which DFT may not use (40 atoms): 11 s on 4 vCPUs (Intel Xeon).", "revPBE single point (40 atoms, 12 k-points, spin-polarised): 44 s on 4 vCPUs (Intel Xeon).", "revPBE single point (40 atoms, 48 k-points): 11 s on 16 vCPUs (AMD EPYC).", "revPBE relaxation, 2 runs (40 atoms, 12 k-points): 10 s (2 steps) and 12 s (8 steps) on 16 vCPUs.", "revPBE single point with band energies (40 atoms, 12 k-points, bands at 39 k-points): 16 s on 16 vCPUs (AMD EPYC).", "revPBE single point with band energies (40 atoms, 12 k-points, bands at 4 k-points): 40 s on 4 vCPUs (Intel Xeon).", "Together these used 19 vCPU-minutes."]}}